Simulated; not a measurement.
{"series": "The hop of a vacancy in metals", "what_changes": "the host", "about": "These values are gathered from the members' own records, and the series may have further members that aren't given here. A pair of members is compared in the methods that have both. The methods disagree on it if two put it in opposite orders, each by more than any stated margin, and it's otherwise too close to tell if one is within that margin. Signs are counted likewise. A percentage is null where the mean size is within the margin. Agreement between methods doesn't show that they're right.", "quantities": [{"quantity": "the migration volume, in Å³", "methods_and_checks": ["Plane-wave PAW DFT, from supercells' stresses, with each method on its own lattice. This kind missed its check against measurements. The main methods missed five measured migration volumes, all small and four of them in metals, by 93% of their mean size on average, and one in its sign. PBEsol came within 15% on average of ten activation volumes of diffusion in Cu, Ag, Au and Al, but those are mostly the vacancy's formation. Five interstitials' anisotropies at rest in bcc metals came within 4% on average, though four were measured only as one range. No compound or saddle's anisotropy was checked. The k-mesh suits the barrier and the migration volume, in which its error mostly cancels, but is coarse for each state's own relaxation volume and dipole. "], "members": [{"member": "bcc Fe", "note": "The hop is a nearest neighbour's into the vacancy, and no other path was searched.", "RPBE": 1.3, "PBEsol": -0.1}, {"member": "bcc Mo", "note": "The hop is a nearest neighbour's into the vacancy, and no other path was searched.", "PBEsol": -0.1, "r²SCAN": 0.2, "RPBE": 0.2}, {"member": "bcc Nb", "note": "The hop is a nearest neighbour's into the vacancy, and no other path was searched.", "PBEsol": -0.1, "r²SCAN": -0.3, "RPBE": 0.0}, {"member": "bcc Ta", "note": "The hop is a nearest neighbour's into the vacancy, and no other path was searched.", "PBEsol": 0.4, "r²SCAN": 0.3, "RPBE": 0.5}, {"member": "bcc W", "note": "The hop is a nearest neighbour's into the vacancy, and no other path was searched.", "PBEsol": 0.6, "r²SCAN": 0.8, "RPBE": 0.8}, {"member": "fcc Ag", "note": "The hop is a nearest neighbour's into the vacancy, and no other path was searched.", "PBEsol": 2.8, "r²SCAN": 3.0, "RPBE": 3.7}, {"member": "fcc Al", "note": "The hop is a nearest neighbour's into the vacancy, and no other path was searched.", "PBEsol": 3.3, "r²SCAN": 3.7, "RPBE": 3.5}, {"member": "fcc Au", "note": "The hop is a nearest neighbour's into the vacancy, and no other path was searched.", "PBEsol": 2.7, "r²SCAN": 2.8, "RPBE": 3.2}, {"member": "fcc Co", "note": "The hop is a nearest neighbour's into the vacancy, and no other path was searched.", "RPBE": 1.6, "PBEsol": 1.4}, {"member": "fcc Cu", "note": "The hop is a nearest neighbour's into the vacancy, and no other path was searched.", "PBEsol": 1.6, "r²SCAN": 1.7, "RPBE": 1.9}, {"member": "fcc Ir", "note": "The hop is a nearest neighbour's into the vacancy, and no other path was searched.", "PBEsol": 3.3, "r²SCAN": 3.5, "RPBE": 3.6}, {"member": "fcc Ni", "note": "The hop is a nearest neighbour's into the vacancy, and no other path was searched.", "RPBE": 1.9, "PBEsol": 1.6}, {"member": "fcc Pt", "note": "The hop is a nearest neighbour's into the vacancy, and no other path was searched.", "PBEsol": 2.5, "RPBE": 2.9}, {"member": "fcc Rh", "note": "The hop is a nearest neighbour's into the vacancy, and no other path was searched.", "PBEsol": 2.8, "r²SCAN": 3.0, "RPBE": 3.1}, {"member": "hcp Co", "note": "The hop is a nearest neighbour's into the vacancy, and no other path was searched.", "RPBE": 1.6, "PBEsol": 1.4}, {"member": "hcp Ru", "note": "The hop is a nearest neighbour's into the vacancy, and no other path was searched.", "PBEsol": 2.7, "r²SCAN": 2.9, "RPBE": 3.0}, {"member": "hcp Ti", "note": "The hop is a nearest neighbour's into the vacancy, and no other path was searched.", "PBEsol": -1.8, "r²SCAN": -0.2, "RPBE": -1.5}], "agreement": {"margin": 0.7, "PBEsol against RPBE": {"on_each_member's_sign": {"agree": 12, "disagree": 0, "too_close_to_tell": 5}, "on_each_pair's_order": {"agree": 95, "disagree": 0, "too_close_to_tell": 41}, "mean_difference": -0.371, "mean_absolute_difference_as_percent_of_the_mean_size": 18.4, "mean_absolute_difference_in_changes_between_members_as_percent_of_their_mean_size": 16.6}, "r²SCAN against RPBE": {"on_each_member's_sign": {"agree": 8, "disagree": 0, "too_close_to_tell": 4}, "on_each_pair's_order": {"agree": 43, "disagree": 0, "too_close_to_tell": 23}, "mean_difference": -0.05, "mean_absolute_difference_as_percent_of_the_mean_size": 14.4, "mean_absolute_difference_in_changes_between_members_as_percent_of_their_mean_size": 23.0}}}]}